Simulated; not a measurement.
{"formula": "MoSe0.75S1.25", "space_group": "P6_3/mmc", "property": "random alloy", "of": {"alloy": "Mo(Se1-xSx)2", "x": 0.625}, "method": {"name": "r²SCAN+rVV10 on a special quasirandom cell of 108 atoms, at 0 K and without the entropy of mixing; the gap is HSE06's without spin–orbit coupling, self-consistent on one k-point, plus what a dense mesh adds in the end members, and with degenerate band edges averaged", "program": "The DFT code, and icet 4.0 for the arrangement", "known_error": "In our tests on 150 semiconductors to which it gave 1 to 4 eV, HSE06 missed the measured gap by 0.3 eV on average, and was up to about 1 eV too narrow in ionic ones; in 15 alloys, mostly of tetrahedral semiconductors, its bowing was 0.2 eV off on average."}, "notes": ["The distances are means over each shared site's 3 nearest atoms.", "The formation energy is relative to bcc Mo, trigonal Se and orthorhombic S₈.", "Our list of phases has no other structure of this formula, so none was compared.", "Coordinates of k are in the reciprocal axes of the conventional cell."], "values": {"band_gap_eV": 1.46, "band_gap_with_spin_orbit_eV": 1.45, "gap_type": "indirect", "valence_top_at": "Γ", "conduction_bottom_at": "near k = (0.18, 0.18, 0)", "bowing_at_this_x_eV": -0.02, "end_members_gaps_in_this_structure_eV": {"MoSe2": 1.39, "MoS2": 1.47}, "mixing_energy_meV_per_atom": 2.3, "interaction_parameter_eV_per_shared_site": 0.015, "formation_energy_eV_per_atom": -0.901, "density_g_per_cm3": 5.65, "volume_Å3_per_atom": 19.12, "volume_above_vegards_law_percent": 0.6, "mean_nearest_neighbour_distances_Å": {"Mo–Se": 2.52, "Mo–S": 2.41}}, "structure": {"cell": {"a": 3.22, "c": 12.778}, "sites": [["Mo", "2c", "1/3", "2/3", 0.25], [{"Se": 0.375, "S": 0.625}, "4f", "1/3", "2/3", 0.6252]], "relaxed_in": "r²SCAN+rVV10", "starting_structure": "one between the relaxed MoSe2 and MoS2, both begun in the structure of MoSe2, which is a calculated one from the Materials Project"}, "ground_state": {"method": "r²SCAN+rVV10", "program": "dft", "energy_above_hull_meV_per_atom": 2}, "notes_on_the_results": {"notes": ["The structure is the supercell's average, in MoSe2's symmetry, and the atoms lie up to 0.14 Å from its sites. A learned potential took the relaxation's first steps, and DFT finished it."]}, "run_times": {"this_property": ["r²SCAN+rVV10 single point, 5 runs (6 atoms): from 12 s (144 k-points) to 23 s (98 k-points, spin-polarised) on 4 vCPUs, summing to 85 s.", "r²SCAN+rVV10 relaxation, 7 runs (6 atoms): from 18 s (72 k-points, 4 steps) to 54 s (98 k-points, 10 steps) on 4 vCPUs, summing to 3.9 min.", "r²SCAN+rVV10 relaxation (108 atoms, 2×2×2 k-mesh, 6 steps): 23 min on 16 vCPUs (Intel Xeon).", "r²SCAN+rVV10 single point with band energies, 8 runs (6 atoms): from 7 s (300 k-points, bands at 8 k-points) to 14 s (300 k-points, bands at 97 k-points) on 4 vCPUs, summing to 73 s.", "r²SCAN+rVV10 single point with band energies (108 atoms, 1 k-point, bands at 5 k-points): 9.2 min on 16 vCPUs (Intel Xeon).", "The learned potential PET-MAD, first guess at the structure, which DFT may not use (6 atoms): 11 s on 4 vCPUs (Intel Xeon).", "The learned potential PET-MAD, relaxations of the shaken end members, with the choice of their supercell (108 atoms): 34 s on 4 vCPUs (Intel Xeon).", "HSE06 single point with band energies, 4 runs (6 atoms, bands at 3 k-points): from 20 s (18 k-points) to 64 s (128 k-points) on 16 vCPUs, summing to 2.5 min.", "icet and the learned potential PET-MAD, search for a special quasirandom structure, and its relaxation to start DFT from (108 atoms): 81 s on 4 vCPUs (AMD EPYC).", "r²SCAN+rVV10+SOC single point with band energies, 2 runs (6 atoms, 18 k-points, bands at 3 k-points): 21 to 45 s each on 4 vCPUs.", "HSE06 single point with unfolded bands (108 atoms, 1 k-point, bands at 3 k-points): 13 min on 32 vCPUs (AMD EPYC).", "Together these used 17 vCPU-hours.", "Its runs, timed or not, include those on its pure end members."]}}